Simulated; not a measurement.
{"series": "Selective deposition: each precursor, with no inhibitor, on two surfaces. The first is bare Ir(111), and the second is amorphous SiO₂ with 4.1 OH per nm²", "what_changes": "the precursor", "about": "These values are gathered from the members' own records, and the series may have further members that aren't given here. A pair of members is compared in the methods that have both. The methods disagree on it if two put it in opposite orders, each by more than any stated margin, and it's otherwise too close to tell if one is within that margin. Signs are counted likewise. A percentage is null where the mean size is within the margin. Agreement between methods doesn't show that they're right.", "quantities": [{"quantity": "log₁₀ of the precursor's uptake on the first surface over that on the second, at 250 °C", "methods_and_checks": ["Plane-wave PAW DFT, on periodic slabs. Learned potentials quenched any glass and proposed the poses and paths, and r²SCAN+rVV10 refined the lowest, so it gives the structures, bond lengths and charges. The other functionals' energies are single points on those structures, with hybrids only where the slab has a gap. A lower pose or path may exist, and only a few sorts of first reaction were searched. Rates are by transition-state theory, with the precursor at 10 Pa, and some vibrations only estimated. They can't exceed the collisions, so methods that reach that limit agree whatever their barriers. The precursor's uptake is how often an empty site gains it for at least a second. Where the bound molecule stays that long, every collision is assumed to count, less any that a calculated saddle before that state turns back. Otherwise it's the collisions times the chance of its likeliest reaction that leaves its central atom there. It has a range where a product can fall back or carry that atom off, or where the whole molecule, if it ignored its neighbours, would fill most sites but leaves within a second, as the further step that uses that state up takes a second or no time. Where r²SCAN+rVV10 has a by-product leave within that second, its calculated exit is the further step, and gives no range. A method that gives a member such a range has no value for it, so the tallies leave it out, and can overstate the agreement. An H that splits off on a metal is assumed not to return. rev-vdW-DF2 and optB88-vdW are close kin, so their agreement shows little. A star marks what is bound to the surface, and ·H a molecule or ligand that has taken up a hydrogen. This method's transition states missed our check against measurements: r²SCAN+rVV10 put 18 of 19, mostly of small molecules on silicon and metals, lower against the gas than experiments do, and was off by 0.38 eV on average (76% of their mean size, or 3.7 decades in a rate at 250 °C), and rev-vdW-DF2 by 0.30 eV (59%). A second check judged r²SCAN+rVV10's mean errors by pass marks that we fixed beforehand. Its measurements are mostly of small molecules, and its desorptions mostly of weakly bound ones, near 200 K. The 55 free-energy barriers to desorption from metals were 22% off, mostly too high, which passes, but is no better than guessing one value for all (rev-vdW-DF2 was 30% off, mostly too low, and misses). Without Au and Ag r²SCAN+rVV10's error is 32%, which would miss. The 31 on bare oxides and graphite were 18% off, which passes (rev-vdW-DF2 was 29% off, and misses). The 20 prefactors of desorption were 1.5 decades off, mostly too high, which only just passes, but is no better than guessing one value for all. The 16 free-energy barriers to a first reaction on metals were 26% off, mostly too low, which misses (rev-vdW-DF2 was 26% off, mostly too low, and misses). The 14 free-energy barriers to a layer's decomposition on metals were 51% off, mostly too high, which misses, and is no better than guessing one value for all (rev-vdW-DF2 was 50% off, and misses). The worst was four times too high, in a perfect layer that left its fragments no free site, and 3 more layers gave no value. The 10 chances that a precursor reacts at a collision were 4.2 decades off, too high in 8, which misses, and is no better than guessing one value for all (rev-vdW-DF2 was 4.0 decades off, too high in 8, and misses). About half of those references are our estimates from the dose that saturates a face, whereas the calculation is for its best site. The 12 chances that H₂ or CH₄ reacts at a collision with a metal were 1.6 decades off, too high in 12, which passes (rev-vdW-DF2 was 1.0 decades off, too high in 10, and passes). The 43 full layers' densities were 27% off, which misses. On metals the outcome was right for 42 of 43 molecules that react on heating, and 18 of 27 that leave whole, which misses. Another 5 of its slowest cases hadn't ended. No rate was checked for a precursor of Mo, Ru or Hf, on a native oxide, or for any precursor on a layer. Such calculations failed our test of whether they predict a measured selectivity. A kinetic rule, which we fixed beforehand, turned their energies into a call of growth on one surface, on the other, or with no selectivity. It was right for 22 of 50 published cases (44%), where always saying “no selectivity” is right for 25. Of the 25 selective cases it got 6 and had 3 backwards, and it called 9 of the other 25 selective. Where all the functionals agreed it was right for 19 of 38. On 24 further cases it got 11, as does that same guess. This tests the slabs, the energies and that rule together, and says nothing of any one energy's accuracy. The simpler comparisons of rates that are given here weren't tested themselves, and neither they nor the methods' agreement should be read as a forecast of whether or where a film grows. Each surface is one small, ideal patch, which is taken to stay as it is. A rate is that of the most reactive site that was found, however scarce, so a face with few such sites can seem as reactive as one with many. Steps, grain boundaries, dirt, later reactions, the precursor's decomposition in the gas and the growth of nuclei are left out, so a ratio of first steps' rates isn't a film's selectivity."], "members": [{"member": "HfCl₄ [hafnium tetrachloride]", "note": "By r²SCAN+rVV10, on Ir(111) the precursor binds by 2.3 eV and stays, and is assumed to be taken up at every collision, which is an upper limit, as any barrier on its way in is left out. On SiO₂ the precursor is taken up by reacting (O–H* + HfCl₄ → O–HfCl₃* + HCl), at about 10^4 s⁻¹. Its calculated uptake is within tenfold on the two by r²SCAN+rVV10, but left undecided between the two by rev-vdW-DF2 and optB88-vdW. It's over 1 s⁻¹ on both by r²SCAN+rVV10.", "r²SCAN+rVV10": 0.0}, {"member": "MoCl₅ [molybdenum pentachloride]", "note": "By r²SCAN+rVV10, on Ir(111) the precursor binds by 4.2 eV and stays, and is assumed to be taken up at every collision, which is an upper limit, as any barrier on its way in is left out. On SiO₂ the precursor is taken up by reacting (O–H* + MoCl₅ → O–MoCl₄* + HCl), at about 10^3 s⁻¹. Its calculated uptake is at least tenfold faster on Ir(111) by r²SCAN+rVV10 and rev-vdW-DF2, but within tenfold on the two by optB88-vdW. It's over 1 s⁻¹ on both by all 3 methods. Its reaction on SiO₂ has these doubts. Another proposed path, which might be lower, came to nothing in DFT.", "r²SCAN+rVV10": 1.0, "rev-vdW-DF2": 2.0, "optB88-vdW": 0.0}, {"member": "MoOCl₄ [tetrachlorooxomolybdenum]", "note": "By r²SCAN+rVV10, on Ir(111) the precursor binds by 3.4 eV and stays, and is assumed to be taken up at every collision, which is an upper limit, as any barrier on its way in is left out. On Ir(111) its bound state already has a bond far longer than in the gas, and so is partly reacted. On SiO₂ the precursor is taken up by reacting (O–H* + MoOCl₄ → O–MoOCl₃* + HCl), at about 10^1 s⁻¹. On SiO₂ that reaction may have an easier way than the one that is given, so the rate may be too low. Its calculated uptake is at least tenfold faster on Ir(111) by all 3 methods. It's over 1 s⁻¹ on both by all 3 methods. Its binding on Ir(111) has these doubts. The bound molecule has a bond far longer than in the gas (Mo–Cl, by 23%), so it's only loosely called whole. The search for poses also met a reacted state (MoOCl₄ → MoOCl₃* + Cl*) at about -3.8 eV in r²SCAN+rVV10, below the bound molecule and every product on the surface that is given. No path to it is given, so the molecule may be held more firmly than these values and rates suggest. Its reaction on SiO₂ has these doubts. Its top is that of an earlier step, on the one way that DFT traced back from its path's start, and another way might be lower.", "r²SCAN+rVV10": 2.7, "rev-vdW-DF2": 3.6, "optB88-vdW": 2.4}, {"member": "Ru(tmm)(CO)₃ [tricarbonyl(trimethylenemethane)ruthenium]", "note": "By r²SCAN+rVV10, on Ir(111) the precursor binds by 3.6 eV and stays, and is assumed to be taken up at every collision, which is an upper limit, as any barrier on its way in is left out. On Ir(111) its bound state already has a bond far longer than in the gas, and so is partly reacted. On SiO₂ the precursor is taken up by reacting (O–H* + Ru(tmm)(CO)₃ → O–Ru(CO)₃(tmm·H)*), at about 10^-4 s⁻¹. Its calculated uptake is at least tenfold faster on Ir(111) by all 3 methods. Its binding on Ir(111) has these doubts. The bound molecule has a bond far longer than in the gas (Ru–C, by 76%), so it's only loosely called whole. Its binding, and the barriers that count from it, are those of a molecule that has already opened or partly come apart. Its reaction on SiO₂ has these doubts. Its reaction energy is that of a lower form of the product, to which no way was calculated.", "r²SCAN+rVV10": 8.0}, {"member": "RuCp₂ [bis(cyclopentadienyl)ruthenium]", "note": "By r²SCAN+rVV10, on Ir(111) the precursor binds by 2.5 eV and stays, and is assumed to be taken up at every collision, which is an upper limit, as any barrier on its way in is left out. On Ir(111) its bound state already has a bond far longer than in the gas, and so is partly reacted. On SiO₂ the precursor is taken up by reacting (O–H* + RuCp₂ → O–Ru(C₅H₅)* + CpH), at under 10^-10 s⁻¹. Its calculated uptake is at least tenfold faster on Ir(111) by all 3 methods. Its binding on Ir(111) has these doubts. The bound molecule comes within 2.5 Å of its periodic image, so its energy includes that contact. The bound molecule has a bond far longer than in the gas (Ru–C, by 109%), so it's only loosely called whole. Its binding, and the barriers that count from it, are those of a molecule that has already opened or partly come apart.", "r²SCAN+rVV10": 14.6, "rev-vdW-DF2": 14.6, "optB88-vdW": 11.6}, {"member": "RuO₄ [ruthenium tetroxide]", "note": "By r²SCAN+rVV10, on Ir(111) the precursor binds by 3.4 eV and stays, and is assumed to be taken up at every collision, which is an upper limit, as any barrier on its way in is left out. On SiO₂ the precursor is taken up by reacting (O–H* + RuO₄ → O–RuO₃(OH)*), at under 10^-10 s⁻¹, or at about 10^-6 s⁻¹ if that product, which can fall back, is used up at once. Its calculated uptake is at least tenfold faster on Ir(111) by all 3 methods. Its binding on Ir(111) has these doubts. The search for poses also met a reacted state (RuO₄ → RuO₃* + O*) at about -3.7 eV in r²SCAN+rVV10, below the bound molecule and every product on the surface that is given. No path to it is given, so the molecule may be held more firmly than these values and rates suggest."}]}, {"quantity": "the precursor's binding energy on the first clean surface less that on the second, in eV, which is negative where the first binds it more strongly", "methods_and_checks": ["Plane-wave PAW DFT, on periodic slabs. Learned potentials quenched any glass and proposed the poses and paths, and r²SCAN+rVV10 refined the lowest, so it gives the structures, bond lengths and charges. The other functionals' energies are single points on those structures, with hybrids only where the slab has a gap. A lower pose or path may exist, and only a few sorts of first reaction were searched. This method's transition states missed our check against measurements: r²SCAN+rVV10 put 18 of 19, mostly of small molecules on silicon and metals, lower against the gas than experiments do, and was off by 0.38 eV on average (76% of their mean size, or 3.7 decades in a rate at 250 °C), and rev-vdW-DF2 by 0.30 eV (59%). A second check judged r²SCAN+rVV10's mean errors by pass marks that we fixed beforehand. Its measurements are mostly of small molecules, and its desorptions mostly of weakly bound ones, near 200 K. The 55 free-energy barriers to desorption from metals were 22% off, mostly too high, which passes, but is no better than guessing one value for all (rev-vdW-DF2 was 30% off, mostly too low, and misses). Without Au and Ag r²SCAN+rVV10's error is 32%, which would miss. The 31 on bare oxides and graphite were 18% off, which passes (rev-vdW-DF2 was 29% off, and misses). The 20 prefactors of desorption were 1.5 decades off, mostly too high, which only just passes, but is no better than guessing one value for all. The 16 free-energy barriers to a first reaction on metals were 26% off, mostly too low, which misses (rev-vdW-DF2 was 26% off, mostly too low, and misses). The 14 free-energy barriers to a layer's decomposition on metals were 51% off, mostly too high, which misses, and is no better than guessing one value for all (rev-vdW-DF2 was 50% off, and misses). The worst was four times too high, in a perfect layer that left its fragments no free site, and 3 more layers gave no value. The 10 chances that a precursor reacts at a collision were 4.2 decades off, too high in 8, which misses, and is no better than guessing one value for all (rev-vdW-DF2 was 4.0 decades off, too high in 8, and misses). About half of those references are our estimates from the dose that saturates a face, whereas the calculation is for its best site. The 12 chances that H₂ or CH₄ reacts at a collision with a metal were 1.6 decades off, too high in 12, which passes (rev-vdW-DF2 was 1.0 decades off, too high in 10, and passes). The 43 full layers' densities were 27% off, which misses. On metals the outcome was right for 42 of 43 molecules that react on heating, and 18 of 27 that leave whole, which misses. Another 5 of its slowest cases hadn't ended. No rate was checked for a precursor of Mo, Ru or Hf, on a native oxide, or for any precursor on a layer. These are calculated steps on ideal slabs, and no forecast of whether or where a film grows, even where the methods agree. A rule that we built on such steps called 22 of 50 published cases of selective deposition rightly (44%), where always saying “no selectivity” gets 25."], "members": [{"member": "HfCl₄ [hafnium tetrachloride]", "r²SCAN+rVV10": -0.97, "rev-vdW-DF2": -0.7, "optB88-vdW": -0.44}, {"member": "MoCl₅ [molybdenum pentachloride]", "r²SCAN+rVV10": -3.08, "rev-vdW-DF2": -2.57, "optB88-vdW": -2.19}, {"member": "MoOCl₄ [tetrachlorooxomolybdenum]", "note": "Its binding on Ir(111) has these doubts. The bound molecule has a bond far longer than in the gas (Mo–Cl, by 23%), so it's only loosely called whole. The search for poses also met a reacted state (MoOCl₄ → MoOCl₃* + Cl*) at about -3.8 eV in r²SCAN+rVV10, below the bound molecule and every product on the surface that is given. No path to it is given, so the molecule may be held more firmly than these values and rates suggest.", "r²SCAN+rVV10": -2.49, "rev-vdW-DF2": -2.0, "optB88-vdW": -1.76}, {"member": "Ru(tmm)(CO)₃ [tricarbonyl(trimethylenemethane)ruthenium]", "note": "Its binding on Ir(111) has these doubts. The bound molecule has a bond far longer than in the gas (Ru–C, by 76%), so it's only loosely called whole. Its binding, and the barriers that count from it, are those of a molecule that has already opened or partly come apart.", "r²SCAN+rVV10": -2.75, "rev-vdW-DF2": -2.26, "optB88-vdW": -1.89}, {"member": "RuCp₂ [bis(cyclopentadienyl)ruthenium]", "note": "Its binding on Ir(111) has these doubts. The bound molecule comes within 2.5 Å of its periodic image, so its energy includes that contact. The bound molecule has a bond far longer than in the gas (Ru–C, by 109%), so it's only loosely called whole. Its binding, and the barriers that count from it, are those of a molecule that has already opened or partly come apart.", "r²SCAN+rVV10": -1.42, "rev-vdW-DF2": -1.12, "optB88-vdW": -0.85}, {"member": "RuO₄ [ruthenium tetroxide]", "note": "Its binding on Ir(111) has these doubts. The search for poses also met a reacted state (RuO₄ → RuO₃* + O*) at about -3.7 eV in r²SCAN+rVV10, below the bound molecule and every product on the surface that is given. No path to it is given, so the molecule may be held more firmly than these values and rates suggest.", "r²SCAN+rVV10": -2.76, "rev-vdW-DF2": -2.32, "optB88-vdW": -2.13}]}]}